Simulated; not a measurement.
{"formula": "Y5Ru2Sb", "space_group": "I4/mcm", "property": "relaxed structure and formation energy", "method": {"name": "r²SCAN", "program": "dft", "known_error": "On alloys and other crystals with few anions or none in our tests, it missed measured formation enthalpies by 0.05 eV per atom and volumes by 1.5% on average. Its competing phases and elements may have used any of our builds. Put on one zero, their energies agreed within 0.13 meV per atom in nine of ten, but about one magnetic run in fifty ended in another state."}, "notes": ["A learned potential took the relaxation's first steps, and DFT finished it. No distortion of lower symmetry was looked for, except any that an order of spins or orbitals brings, so the crystal may be unstable against one.", "The values with spin–orbit coupling rest on a further run, with no atom moved. All the others leave it out.", "The hull is built from a list of measured and predicted phases of these elements, in the same method. Most of those were relaxed by a learned potential and then loosely by DFT, which in a few left the potential's cell as it was.", "In our tests the cohesive energies of 22 transition metals missed by 0.4 eV per atom on average, and a compound carries its elements' errors in proportion.", "The states at the Fermi level are averaged over about 0.1 eV.", "A label such as Y1 counts that element's sites, in the structure's order.", "The formation energy is relative to hcp Y (ferromagnetic in r²SCAN, unlike the real metal; the moments lower that metal by about 40 meV per Y atom), hcp Ru and rhombohedral Sb.", "Our list of phases has no other structure of this formula, so none was compared."], "structure": {"cell": {"a": 7.713, "c": 13.535}, "sites": [["Y", "4c", 0, 0, 0], ["Y", "16l", 0.1576, 0.6576, 0.1348], ["Ru", "8h", 0.3614, 0.8614, 0], ["Sb", "4a", 0, 0, 0.25]], "relaxed_in": "r²SCAN", "before_relaxation": {"source": "a calculated one from the Alexandria database", "space_group": "I4/mcm", "cell": {"a": 7.734, "c": 13.576}, "sites": [["Y", "4c", 0, 0, 0], ["Y", "16l", 0.1577, 0.6577, 0.1352], ["Ru", "8h", 0.3609, 0.8609, 0], ["Sb", "4a", 0, 0, 0.25]]}}, "values": {"formation_energy_eV_per_atom": -0.578, "energy_above_hull_meV_per_atom": 31, "cohesive_energy_eV_per_atom": 5.04, "band_gap_eV": 0.0, "states_at_fermi_level_per_eV_per_atom": 0.82, "unenhanced_sommerfeld_coefficient_mJ_per_K2_per_mol_of_atoms": 1.92, "density_g_per_cm3": 6.34, "volume_Å3_per_atom": 25.16, "magnetic_order": "none", "formation_energy_with_spin_orbit_eV_per_atom": -0.577, "band_gap_with_spin_orbit_eV": 0.0, "states_at_fermi_level_with_spin_orbit_per_eV_per_atom": 0.82, "dimensions_of_bonding": 3, "is_polar": false, "nearest_neighbours_Å": {"Y–Ru": 2.88, "Y–Sb": 3.3}, "neighbours": {"Y1": "4 Ru at 2.99 Å, 2 Sb at 3.38 Å and 8 Y at 3.43 Å", "Y2": "3 Ru (1 at 2.88 and 2 at 2.93 Å), 2 Sb at 3.30 Å and 5 Y at 3.43 to 3.71 Å", "Ru": "8 Y (2 at 2.88, 4 at 2.93 and 2 at 2.99 Å) and 1 Ru at 3.02 Å", "Sb": "10 Y (8 at 3.30 and 2 at 3.38 Å)"}, "lowest_mixture_of_other_formulas": [{"formula": "Y5RuSb2", "space_group": "Pnma", "share_of_atoms": 0.5, "formation_energy_eV_per_atom": -0.886, "structure_is_by_analogy": true}, {"formula": "Y3Ru2", "space_group": "I4/mmm", "share_of_atoms": 0.375, "formation_energy_eV_per_atom": -0.331, "structure_is_by_analogy": true}, {"formula": "Y7Ru3", "space_group": "Pnma", "share_of_atoms": 0.125, "formation_energy_eV_per_atom": -0.326, "structure_is_by_analogy": true}], "energy_above_that_mixture_meV_per_atom": 31}, "notes_on_the_results": {"notes": ["The relaxed crystal is itself among the listed phases, one from Alexandria.", "No lower state came from starting with parallel or opposed spins."]}, "run_times": {"relaxation_and_ground_state": ["The learned potential PET-MAD, first guess at the structure, which DFT may not use (16 atoms): 12 s on 4 vCPUs (AMD EPYC).", "r²SCAN single point, 3 runs (16 atoms): from 13 s (5×5×5 k-mesh, light settings) to 33 s (3×3×3 k-mesh, spin-polarised) on 4 vCPUs (AMD EPYC), summing to 75 s.", "r²SCAN single point, 14 runs (16 atoms, 5×5×5 k-mesh, spin-polarised, light settings): 12 to 33 s each on 16 vCPUs (AMD EPYC), summing to 4.4 min.", "r²SCAN relaxation (16 atoms, 5×5×5 k-mesh, 6 steps): 16 s on 16 vCPUs (AMD EPYC).", "r²SCAN single point with band energies (16 atoms, 5×5×5 k-mesh, bands at 70 k-points): 13 s on 16 vCPUs (AMD EPYC).", "r²SCAN single point with density of states (16 atoms, 75 k-points, 600-point k-mesh for the density of states): 13 s on 16 vCPUs (AMD EPYC).", "r²SCAN+SOC single point with density of states (16 atoms, 75 k-points, 600-point k-mesh for the density of states): 44 s on 16 vCPUs (AMD EPYC).", "Together these used 99 vCPU-minutes."]}}